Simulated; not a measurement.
{"material": "P6₃/mmc V₂AlC(0001) on Pnma FeB(001)", "family": "joints between two conductors", "design": {"substrate": "FeB", "film": "V2AlC", "fit": 1}, "method": "One abrupt interface between two stoichiometric slabs in vacuum, at 0 K, with the film strained to the substrate. Indices are on the axes of each space group's standard setting. Each crystal was relaxed beforehand in r²SCAN+rVV10 in VASP. The learned potential PET-MAD ranked its faces and endings, and with D3 chose the arrangement, and but for magnetic metals and some other magnets set the film's thinning and inner displacements and each slab's far face, which DFT holds as they are. r²SCAN+rVV10 in our DFT code (PAW, 480 eV, dipole correction) relaxed up to 6 Å on each side of the interface, and the same atoms of each slab alone, for up to three pairs of endings. The values are those of the pair whose joined cell has the lowest energy in that DFT, once their unlike far faces are allowed for. The joined cells have the same atoms, and what one far face costs more than another is taken from single points of the same method, on slabs as wide as one repeat of the ending, which have those far faces, as the potential relaxed them, under the same top.", "check_against_measurements": {"summary": "The works were compared with published values for 30 pairs. The 6 pairs of solid elements, whose values rest on estimated surface energies, were 0.27 J/m² off (root mean square), but the 24 of a metal on a carbide, nitride or boride, mostly measured as liquid drops and then raised by 28% (the median by which the solid metals' calculated surface energies exceed their liquids' measured surface tensions), were 1.3 J/m² too high on average, and their differences hardly beat predicting none (1.15 against 1.26 J/m²). The work functions of 41 faces, nearly all of elements, were 0.31 eV off, and 0.11 eV too low on average. Works between other compounds, and the distance, are unchecked. About a fifth of the library was added after this comparison: most of its magnets, ordered alloys and semimetals, every crystal of over 24 atoms, and those with Pr, Nd or a noble gas.", "properties": {"work of separation": {"bar": "missed, with an error in a change of 1.18 J/m², against a bar of 0.45 and 1.44 for predicting no change", "least_change_taken_as_resolved": "1.45 J/m²"}, "contact potential": {"bar": "missed, with an error in a change of 0.41 eV, against a bar of 0.30 and 0.82 for predicting no change", "least_change_taken_as_resolved": "0.45 eV"}}}, "warnings": ["r²SCAN often makes a magnetic metal's moments too large, as it may FeB's.", "Nothing tests how far the two crystals would react in time, or whether this interface could be grown. Other faces, endings or oxygen contents can give very different values."], "caution": "Some of these results are doubtful; see the notes after them.", "substrate": {"formula": "FeB", "space_group": "Pnma", "lattice_lengths_A": [5.477, 2.916, 4.067], "face": "(001)", "cells_in_the_ending": 1, "outer_planes_before_relaxing": "FeB, FeB at 1.0 Å, FeB at 2.0 Å, FeB at 3.0 Å", "on_the_relaxed_bare_face": "each element's outermost atom lies at a depth of 0.0 Å for B and 0.0 Å for Fe", "bare_work_function_eV": 4.68}, "film": {"formula": "V2AlC", "space_group": "P6_3/mmc", "lattice_lengths_A": [2.88, 2.88, 13.097], "face": "(0001)", "cells_in_the_ending": 1, "outer_planes_before_relaxing": "V, C at 1.1 Å, V at 2.3 Å", "on_the_relaxed_bare_face": "each element's outermost atom lies at a depth of 0.0 Å for V, 1.1 Å for C and 4.4 Å for Al", "note": "The lattice lengths are the unstrained crystal's, and the bare levels the strained film's.", "bare_work_function_eV": 4.9}, "fit": "9 cells of V₂AlC(0001) on 4 of FeB(001), with [11-20] along [010], in 63.9 Å² and 168 atoms; the film is strained by +3.2% and −4.2% in the plane and +0.4% along its normal", "values": {"work_of_separation_J_per_m2": 5.45, "shortest_distance_across_A": 2.12, "contact_potential_eV": 0.22}, "standard_errors": {}, "definitions": {"work_of_separation_J_per_m2": "The energy to part the interface into two relaxed slabs, with the film still strained.", "shortest_distance_across_A": "The shortest distance between an atom of the substrate and one of the film.", "contact_potential_eV": "The film's work function less the substrate's, on the bare faces that join."}, "search": ["the learned potential PET-MAD, with D3's dispersion, relaxed 64 placings of 4 pairs of endings, and has a work of separation of 6.62 J/m² for this one", "FeB ends, before relaxing and in one cell of its face, in FeB, FeB at 1.0 Å, FeB at 2.0 Å, FeB at 3.0 Å", "V₂AlC ends, before relaxing and in one cell of its face, in V, C at 1.1 Å, V at 2.3 Å", "the potential has no spin, and was given Cr in place of Fe", "in the search, magnetic FeB kept its bulk's structure throughout"], "other_endings": ["in the same DFT with FeB ending in FeB, FeB at 1.1 Å, FeB at 2.0 Å, which ranks 0.28 J/m² behind: contact potential +0.19 eV and work of separation 5.42 J/m², with a bare work function of 4.71 eV for FeB and V–B nearest across (its joined cell's furthest atom, of Fe, moved 0.32 Å)"], "bonding": "shortest distance across 2.12 Å (V–B, the film's atom first); contacts within 1.17 times their covalent radii and 0.7 Å of both atoms' shortest: V–B 23.5 per nm² at 2.12–2.72 Å, V–Fe 26.6 per nm² at 2.37–3.01 Å", "magnetism": ["bulk FeB is ferromagnetic, with 2.2 µB on Fe and 2.0 µB for each formula unit, which came lowest from 10 collinear starts in VASP's r²SCAN before it was relaxed, by 5 meV for each magnetic atom; longer and non-collinear orders weren't tried, and the real crystal's may differ", "in our DFT code's spheres, which differ from VASP's, its magnetic atoms nearest the interface have 1.9 to 2.5 µB on Fe, against 2.1 to 2.6 µB on Fe at the bare face; inside the slab they have 2.0 to 2.1 µB on Fe", "with spins started as in the bulk, the joined cell has 102.3 µB, and its parts 103.0"], "moments_of_the_structures_atoms_bohr_magnetons": [2.7, -0.11, -0.07, 2.24, 2.07, -0.05, -0.05, 2.15, 2.12, -0.05, -0.05, 2.1, 2.09, -0.05, -0.05, 2.22, 2.14, -0.04, -0.05, 2.42, 2.15, -0.04, -0.01, 2.25, 2.7, -0.11, -0.07, 2.25, 2.07, -0.05, -0.05, 2.15, 2.11, -0.05, -0.05, 2.1, 2.04, -0.05, -0.05, 2.06, 2.02, -0.04, -0.06, 2.26, 2.18, -0.06, -0.03, 2.15, 2.7, -0.11, -0.07, 2.24, 2.06, -0.05, -0.05, 2.15, 2.12, -0.06, -0.05, 2.1, 2.04, -0.05, -0.05, 2.06, 2.02, -0.04, -0.06, 2.21, 2.28, -0.06, -0.02, 1.9, 2.7, -0.11, -0.07, 2.24, 2.06, -0.05, -0.05, 2.15, 2.12, -0.05, -0.05, 2.13, 2.12, -0.05, -0.05, 2.11, 2.16, -0.04, -0.06, 2.27, 2.46, -0.06, -0.01, 1.93, 0.03, 0.03, -0.0, -0.01, -0.0, 0.04, 0.01, -0.28, 0.03, 0.03, -0.0, 0.01, -0.0, -0.05, 0.0, 0.11, 0.03, 0.04, -0.0, -0.01, -0.0, 0.05, 0.02, -0.27, 0.03, 0.04, -0.0, 0.01, -0.0, -0.02, -0.0, 0.18, 0.03, 0.03, -0.0, -0.02, -0.0, 0.03, 0.01, -0.18, 0.03, 0.05, -0.0, 0.0, -0.0, 0.0, -0.01, 0.16, 0.03, 0.03, -0.0, -0.0, 0.0, -0.0, 0.0, -0.11, 0.03, 0.04, -0.0, -0.0, 0.0, -0.01, 0.0, 0.04, 0.03, 0.04, -0.0, 0.0, -0.0, 0.01, 0.0, 0.02], "structure": {"cell_A": [[2.916, 0.0, 0.0], [0.0, 21.909, 0.0], [0.0, 0.0, 38.4]], "symbols": "Fe B B Fe Fe B B Fe Fe B B Fe Fe B B Fe Fe B B Fe Fe B B Fe Fe B B Fe Fe B B Fe Fe B B Fe Fe B B Fe Fe B B Fe Fe B B Fe Fe B B Fe Fe B B Fe Fe B B Fe Fe B B Fe Fe B B Fe Fe B B Fe Fe B B Fe Fe B B Fe Fe B B Fe Fe B B Fe Fe B B Fe Fe B B Fe Al V C V Al V C V Al V C V Al V C V Al V C V Al V C V Al V C V Al V C V Al V C V Al V C V Al V C V Al V C V Al V C V Al V C V Al V C V Al V C V Al V C V Al V C V", "substrate_atoms": 96, "positions_from_the_learned_potential_A": [[2.19, 3.72, 7.21], [0.73, 5.28, 7.23], [2.19, 0.2, 8.16], [0.73, 1.76, 8.18], [0.73, 4.5, 9.25], [2.19, 2.93, 9.27], [0.73, 2.54, 10.2], [2.19, 0.98, 10.22], [2.19, 3.72, 11.28], [0.73, 5.28, 11.3], [2.19, 0.2, 12.23], [0.73, 1.76, 12.25], [0.73, 4.5, 13.31], [2.19, 2.93, 13.33], [0.73, 2.54, 14.26], [2.19, 0.98, 14.28], [2.19, 3.72, 15.35], [0.73, 5.28, 15.37], [2.19, 0.2, 16.3], [0.73, 1.76, 16.32], [0.73, 4.5, 17.38], [2.19, 2.93, 17.4], [0.73, 2.54, 18.33], [2.19, 0.98, 18.35], [2.19, 9.2, 7.21], [0.73, 10.76, 7.23], [2.19, 5.67, 8.16], [0.73, 7.24, 8.18], [0.73, 9.97, 9.25], [2.19, 8.41, 9.27], [0.73, 8.02, 10.2], [2.19, 6.46, 10.22], [2.19, 9.2, 11.28], [0.73, 10.76, 11.3], [2.19, 5.67, 12.23], [0.73, 7.24, 12.25], [0.73, 9.97, 13.31], [2.19, 8.41, 13.33], [0.73, 8.02, 14.26], [2.19, 6.46, 14.28], [2.19, 9.2, 15.35], [0.73, 10.76, 15.37], [2.19, 5.67, 16.3], [0.73, 7.24, 16.32], [0.73, 9.97, 17.38], [2.19, 8.41, 17.4], [0.73, 8.02, 18.33], [2.19, 6.46, 18.35], [2.19, 14.67, 7.21], [0.73, 16.24, 7.23], [2.19, 11.15, 8.16], [0.73, 12.71, 8.18], [0.73, 15.45, 9.25], [2.19, 13.89, 9.27], [0.73, 13.5, 10.2], [2.19, 11.93, 10.22], [2.19, 14.67, 11.28], [0.73, 16.24, 11.3], [2.19, 11.15, 12.23], [0.73, 12.71, 12.25], [0.73, 15.45, 13.31], [2.19, 13.89, 13.33], [0.73, 13.5, 14.26], [2.19, 11.93, 14.28], [2.19, 14.67, 15.35], [0.73, 16.24, 15.37], [2.19, 11.15, 16.3], [0.73, 12.71, 16.32], [0.73, 15.45, 17.38], [2.19, 13.89, 17.4], [0.73, 13.5, 18.33], [2.19, 11.93, 18.35], [2.19, 20.15, 7.21], [0.73, 21.71, 7.23], [2.19, 16.63, 8.16], [0.73, 18.19, 8.18], [0.73, 20.93, 9.25], [2.19, 19.37, 9.27], [0.73, 18.97, 10.2], [2.19, 17.41, 10.22], [2.19, 20.15, 11.28], [0.73, 21.71, 11.3], [2.19, 16.63, 12.23], [0.73, 18.19, 12.25], [0.73, 20.93, 13.31], [2.19, 19.37, 13.33], [0.73, 18.97, 14.26], [2.19, 17.41, 14.28], [2.19, 20.15, 15.35], [0.73, 21.71, 15.37], [2.19, 16.63, 16.3], [0.73, 18.19, 16.32], [0.73, 20.93, 17.38], [2.19, 19.37, 17.4], [0.73, 18.97, 18.33], [2.19, 17.41, 18.35], [2.72, 20.78, 31.19], [1.29, 21.58, 28.98], [2.79, 0.48, 27.85], [2.68, 20.76, 26.71], [1.24, 21.55, 24.56], [2.6, 20.75, 22.45], [2.75, 0.46, 21.39], [1.21, 21.6, 20.2], [1.1, 18.34, 31.19], [2.58, 19.14, 28.98], [1.17, 19.95, 27.85], [1.06, 18.32, 26.71], [2.54, 19.12, 24.56], [0.97, 18.35, 22.42], [1.06, 19.98, 21.32], [2.41, 19.22, 20.13], [2.39, 15.91, 31.19], [0.96, 16.71, 28.98], [2.47, 17.52, 27.85], [2.35, 15.89, 26.71], [0.92, 16.68, 24.56], [2.3, 15.87, 22.33], [2.37, 17.58, 21.31], [0.85, 16.8, 20.16], [0.77, 13.47, 31.19], [2.26, 14.27, 28.98], [0.85, 15.08, 27.85], [0.73, 13.45, 26.71], [2.21, 14.25, 24.56], [0.74, 13.49, 22.34], [0.8, 15.09, 21.16], [2.21, 14.29, 19.93], [2.07, 11.04, 31.19], [0.64, 11.84, 28.98], [2.14, 12.65, 27.85], [2.03, 11.02, 26.71], [0.59, 11.82, 24.56], [2.09, 10.98, 22.32], [2.18, 12.69, 21.26], [0.69, 11.83, 20.16], [0.45, 8.61, 31.19], [1.94, 9.4, 28.98], [0.52, 10.21, 27.85], [0.41, 8.59, 26.71], [1.89, 9.38, 24.56], [0.5, 8.62, 22.37], [0.62, 10.15, 21.14], [2.06, 9.26, 19.87], [1.74, 6.17, 31.19], [0.32, 6.97, 28.98], [1.82, 7.78, 27.85], [1.7, 6.15, 26.71], [0.27, 6.95, 24.56], [1.8, 6.11, 22.42], [1.95, 7.78, 21.31], [0.48, 6.91, 20.27], [0.12, 3.74, 31.19], [1.61, 4.54, 28.98], [0.2, 5.34, 27.85], [0.08, 3.72, 26.71], [1.56, 4.51, 24.56], [0.11, 3.72, 22.44], [0.29, 5.27, 21.28], [1.67, 4.48, 20.05], [1.42, 1.3, 31.19], [2.91, 2.1, 28.98], [1.5, 2.91, 27.85], [1.38, 1.28, 26.71], [2.86, 2.08, 24.56], [1.37, 1.28, 22.49], [1.52, 2.92, 21.34], [0.0, 2.06, 20.3]], "relaxed_positions_A": [[2.19, 3.72, 7.21], [0.73, 5.28, 7.23], [2.19, 0.2, 8.16], [0.73, 1.76, 8.18], [0.73, 4.5, 9.25], [2.19, 2.93, 9.27], [0.73, 2.54, 10.2], [2.19, 0.98, 10.22], [2.19, 3.72, 11.28], [0.73, 5.28, 11.3], [2.19, 0.2, 12.23], [0.73, 1.76, 12.25], [0.73, 4.5, 13.31], [2.19, 2.93, 13.33], [0.73, 2.55, 14.26], [2.2, 0.98, 14.32], [2.2, 3.72, 15.36], [0.72, 5.3, 15.36], [2.22, 0.13, 16.34], [0.77, 1.79, 16.33], [0.72, 4.57, 17.39], [2.27, 3.04, 17.54], [0.88, 2.69, 18.41], [2.23, 0.99, 18.23], [2.19, 9.2, 7.21], [0.73, 10.76, 7.23], [2.19, 5.67, 8.16], [0.73, 7.24, 8.18], [0.73, 9.97, 9.25], [2.19, 8.41, 9.27], [0.73, 8.02, 10.2], [2.19, 6.46, 10.22], [2.19, 9.2, 11.28], [0.73, 10.76, 11.3], [2.19, 5.67, 12.23], [0.73, 7.24, 12.25], [0.73, 9.97, 13.31], [2.19, 8.41, 13.33], [0.72, 8.04, 14.26], [2.18, 6.48, 14.29], [2.16, 9.19, 15.36], [0.71, 10.75, 15.34], [2.17, 5.69, 16.27], [0.67, 7.3, 16.32], [0.67, 10.04, 17.41], [2.1, 8.51, 17.48], [0.62, 8.15, 18.4], [2.06, 6.54, 18.22], [2.19, 14.67, 7.21], [0.73, 16.24, 7.23], [2.19, 11.15, 8.16], [0.73, 12.71, 8.18], [0.73, 15.45, 9.25], [2.19, 13.89, 9.27], [0.73, 13.5, 10.2], [2.19, 11.93, 10.22], [2.19, 14.67, 11.28], [0.73, 16.24, 11.3], [2.19, 11.15, 12.23], [0.73, 12.71, 12.25], [0.73, 15.45, 13.31], [2.19, 13.89, 13.33], [0.73, 13.5, 14.24], [2.18, 11.94, 14.28], [2.2, 14.61, 15.36], [0.75, 16.18, 15.34], [2.16, 11.13, 16.24], [0.72, 12.72, 16.29], [0.76, 15.36, 17.42], [2.2, 13.85, 17.49], [0.73, 13.41, 18.38], [2.16, 11.89, 18.17], [2.19, 20.15, 7.21], [0.73, 21.71, 7.23], [2.19, 16.63, 8.16], [0.73, 18.19, 8.18], [0.73, 20.93, 9.25], [2.19, 19.37, 9.27], [0.73, 18.97, 10.2], [2.19, 17.41, 10.22], [2.19, 20.15, 11.28], [0.73, 21.71, 11.3], [2.19, 16.63, 12.23], [0.73, 18.19, 12.25], [0.73, 20.93, 13.31], [2.19, 19.37, 13.33], [0.74, 18.98, 14.27], [2.2, 17.42, 14.29], [2.22, 20.09, 15.41], [0.75, 21.67, 15.44], [2.22, 16.54, 16.24], [0.79, 18.16, 16.31], [0.76, 20.82, 17.59], [2.29, 19.23, 17.59], [0.86, 18.7, 18.41], [2.3, 17.2, 18.17], [2.66, 20.77, 31.12], [1.23, 21.57, 28.91], [2.74, 0.47, 27.78], [2.62, 20.75, 26.64], [1.18, 21.55, 24.49], [2.57, 20.75, 22.35], [2.72, 0.48, 21.28], [1.2, 21.63, 20.11], [1.04, 18.33, 31.12], [2.53, 19.13, 28.91], [1.12, 19.94, 27.78], [1.0, 18.31, 26.64], [2.48, 19.11, 24.49], [0.95, 18.35, 22.32], [1.05, 19.99, 21.21], [2.42, 19.2, 20.0], [2.34, 15.9, 31.12], [0.91, 16.7, 28.91], [2.41, 17.51, 27.78], [2.3, 15.88, 26.64], [0.86, 16.68, 24.49], [2.29, 15.87, 22.26], [2.38, 17.57, 21.21], [0.88, 16.78, 20.07], [0.72, 13.47, 31.12], [2.2, 14.26, 28.91], [0.79, 15.07, 27.78], [0.68, 13.45, 26.64], [2.16, 14.24, 24.49], [0.7, 13.48, 22.28], [0.79, 15.1, 21.1], [2.21, 14.26, 19.86], [2.01, 11.03, 31.12], [0.58, 11.83, 28.91], [2.09, 12.64, 27.78], [1.97, 11.01, 26.64], [0.54, 11.81, 24.49], [2.04, 10.98, 22.27], [2.15, 12.67, 21.19], [0.66, 11.82, 20.09], [0.39, 8.6, 31.12], [1.88, 9.4, 28.91], [0.47, 10.2, 27.78], [0.35, 8.58, 26.64], [1.83, 9.37, 24.49], [0.43, 8.6, 22.32], [0.56, 10.16, 21.1], [2.0, 9.31, 19.82], [1.69, 6.16, 31.12], [0.26, 6.96, 28.91], [1.76, 7.77, 27.78], [1.65, 6.14, 26.64], [0.21, 6.94, 24.49], [1.72, 6.12, 22.36], [1.88, 7.78, 21.24], [0.4, 6.92, 20.21], [0.07, 3.73, 31.12], [1.56, 4.53, 28.91], [0.14, 5.34, 27.78], [0.03, 3.71, 26.64], [1.51, 4.51, 24.49], [0.04, 3.73, 22.39], [0.21, 5.28, 21.22], [1.61, 4.49, 20.01], [1.36, 1.29, 31.12], [2.85, 2.09, 28.91], [1.44, 2.9, 27.78], [1.32, 1.27, 26.64], [2.8, 2.07, 24.49], [1.31, 1.27, 22.41], [1.44, 2.92, 21.32], [-0.08, 2.13, 20.22]], "largest_force_eV_per_A": 0.078}, "notes_on_the_results": {"warnings": ["The comparison with measurements ranked the pairs of endings by their works of separation less the learned potential's costs of cutting their faces, and wasn't repeated with this ranking."]}, "run_times": ["structure search with the learned potential PET-MAD and D3 (168 atoms): 376 s on 16 vCPUs (AMD EPYC).", "r²SCAN+rVV10 relaxation of a slab in our DFT code, 2 runs (168 atoms): 1,687 to 3,416 s each on 60 vCPUs (Intel Xeon).", "r²SCAN+rVV10 single point of a slab in our DFT code, 2 runs (168 atoms): 745 to 1,117 s each on 60 vCPUs (Intel Xeon).", "r²SCAN+rVV10 relaxation of a slab in our DFT code, 3 runs (72 to 96 atoms): 124 to 739 s each on 16 vCPUs (Intel Xeon).", "r²SCAN+rVV10 single point of a slab in our DFT code, 3 runs (72 to 96 atoms): 112 to 260 s each on 16 vCPUs (Intel Xeon).", "r²SCAN+rVV10 single points of two or three slabs that differ in their far faces, for the ranking, in our DFT code (24 to 32 atoms): 91 s on 16 vCPUs (Intel Xeon)."]}